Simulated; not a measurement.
{"formula": "Ag2NiF4", "space_group": "Pbam", "property": "infrared spectrum", "method": {"name": "r²SCAN+U (U = 2.4 eV on Ni), from the harmonic vibrations at Γ and the Born charges, with those charges from Berry phases, and with the electronic permittivity in HSE06", "program": "dft", "known_error": "In our tests of r²SCAN on 200 measured infrared and Raman lines of 41 crystals, half of the frequencies were within 1.6% and nine in ten within 7%, soft ones worst, but no intensity was compared with a measurement; none of those tests was on a magnet."}, "notes": ["In our tests HSE06's electronic permittivity was 5% below the measured one in MnO, and 7 to 25% below PBEsol+U's in four oxides.", "By symmetry, the optical modes are 6Ag + 6B1g + 3B2g + 3B3g, seen in Raman spectra alone; 3B1u + 7B2u + 7B3u, seen in infrared spectra alone; and 4Au, seen in neither.", "Only a few kinds of bond are examined in naming a mode's motion, so it may also stretch others.", "The lines are at their harmonic, transverse frequencies. Stability away from Γ wasn't calculated. Intensities are areas, averaged over directions and for a mole of the formula as it's written. A relative one has the largest as 100, and is null where symmetry forbids the line. Brackets give the direction of the field that is absorbed. Only the main shares of the kinetic energy are given.", "The remaining notes are on the crystal's structure and ground state.", "In our tests on five chlorides and bromides, the gap in r²SCAN with a U was up to 1.5 eV too narrow. We have tested no fluoride, whose gap may be several eV too narrow.", "r²SCAN+U can choose the wrong magnetic order, or give one to a crystal that really has none."], "caution": "The crystal's structure or ground state is in some doubt; see the notes after the results.", "structure": {"cell": {"a": 6.213, "b": 9.48, "c": 3.064}, "sites": [["Ag", "4g", 0.0433, 0.3444, 0], ["Ni", "2b", 0, 0, 0.5], ["F", "4g", 0.1891, 0.0647, 0], ["F", "4h", 0.1548, 0.8177, 0.5]], "relaxed_in": "r²SCAN+U (U = 2.4 eV on Ni)", "starting_structure": "a calculated one from the Alexandria database"}, "values": {"infrared_active_lines": 17, "strongest_line_cm-1": 372, "its_intensity_km_per_mol": 304, "total_intensity_km_per_mol": 1259, "highest_polar_longitudinal_frequency_cm-1": 464, "lines": [{"frequency_cm-1": 40, "symmetry": "Ag", "relative_intensity": null, "raman_active": true, "kinetic_energy": "Ag 65%, F 35%"}, {"frequency_cm-1": 42, "symmetry": "B2g", "relative_intensity": null, "raman_active": true, "kinetic_energy": "Ag 95%"}, {"frequency_cm-1": 53, "symmetry": "B2u (∥ b)", "relative_intensity": 6, "raman_active": false, "kinetic_energy": "Ag 44%, F 31%, Ni 25%"}, {"frequency_cm-1": 56, "symmetry": "Au", "relative_intensity": null, "raman_active": false, "kinetic_energy": "Ag 93%"}, {"frequency_cm-1": 56, "symmetry": "B3g", "relative_intensity": null, "raman_active": true, "kinetic_energy": "Ag 100%"}, {"frequency_cm-1": 65, "symmetry": "B3u (∥ a)", "relative_intensity": 0, "raman_active": false, "kinetic_energy": "Ag 89%"}, {"frequency_cm-1": 67, "symmetry": "B1g", "relative_intensity": null, "raman_active": true, "kinetic_energy": "Ag 76%, F 24%"}, {"frequency_cm-1": 68, "symmetry": "Au", "relative_intensity": null, "raman_active": false, "kinetic_energy": "Ni 49%, F 44%"}, {"frequency_cm-1": 80, "symmetry": "B1u (∥ c)", "relative_intensity": 8, "raman_active": false, "kinetic_energy": "Ni 38%, Ag 36%, F 26%"}, {"frequency_cm-1": 90, "symmetry": "Ag", "relative_intensity": null, "raman_active": true, "kinetic_energy": "Ag 99%"}, {"frequency_cm-1": 113, "symmetry": "B2u (∥ b)", "relative_intensity": 20, "raman_active": false, "kinetic_energy": "Ag 41%, F 31%, Ni 28%"}, {"frequency_cm-1": 121, "symmetry": "B3u (∥ a)", "relative_intensity": 2, "raman_active": false, "kinetic_energy": "F 46%, Ni 42%"}, {"frequency_cm-1": 128, "symmetry": "B1g", "relative_intensity": null, "raman_active": true, "kinetic_energy": "Ag 91%"}, {"frequency_cm-1": 152, "symmetry": "Ag", "relative_intensity": null, "raman_active": true, "kinetic_energy": "F 71%, Ag 29%"}, {"frequency_cm-1": 156, "symmetry": "B3g", "relative_intensity": null, "raman_active": true, "kinetic_energy": "F 100%"}, {"frequency_cm-1": 157, "symmetry": "B1g", "relative_intensity": null, "raman_active": true, "kinetic_energy": "F 71%, Ag 29%"}, {"frequency_cm-1": 180, "symmetry": "B3u (∥ a)", "relative_intensity": 13, "raman_active": false, "kinetic_energy": "Ni 46%, Ag 30%, F 24%"}, {"frequency_cm-1": 184, "symmetry": "B2u (∥ b)", "relative_intensity": 0, "raman_active": false, "kinetic_energy": "Ag 49%, F 26%, Ni 25%"}, {"frequency_cm-1": 185, "symmetry": "Au", "relative_intensity": null, "raman_active": false, "kinetic_energy": "F 88%"}, {"frequency_cm-1": 191, "symmetry": "B2g", "relative_intensity": null, "raman_active": true, "kinetic_energy": "F 95%"}, {"frequency_cm-1": 213, "symmetry": "B1u (∥ c)", "relative_intensity": 54, "raman_active": false, "kinetic_energy": "F 87%"}, {"frequency_cm-1": 244, "symmetry": "B3u (∥ a)", "relative_intensity": 22, "raman_active": false, "kinetic_energy": "F 91%"}, {"frequency_cm-1": 255, "symmetry": "B2u (∥ b)", "relative_intensity": 11, "raman_active": false, "kinetic_energy": "F 69%, Ni 29%"}, {"frequency_cm-1": 260, "symmetry": "Ag", "relative_intensity": null, "raman_active": true, "kinetic_energy": "F 94%"}, {"frequency_cm-1": 260, "symmetry": "B3u (∥ a)", "relative_intensity": 25, "raman_active": false, "kinetic_energy": "F 87%"}, {"frequency_cm-1": 279, "symmetry": "B3g", "relative_intensity": null, "raman_active": true, "kinetic_energy": "F 100%", "motion": "stretches Ni–F"}, {"frequency_cm-1": 279, "symmetry": "B2g", "relative_intensity": null, "raman_active": true, "kinetic_energy": "F 100%", "motion": "stretches Ni–F"}, {"frequency_cm-1": 299, "symmetry": "B2u (∥ b)", "relative_intensity": 25, "raman_active": false, "kinetic_energy": "F 91%"}, {"frequency_cm-1": 318, "symmetry": "B1g", "relative_intensity": null, "raman_active": true, "kinetic_energy": "F 98%"}, {"frequency_cm-1": 321, "symmetry": "Ag", "relative_intensity": null, "raman_active": true, "kinetic_energy": "F 99%", "motion": "stretches Ni–F"}, {"frequency_cm-1": 352, "symmetry": "Au", "relative_intensity": null, "raman_active": false, "kinetic_energy": "F 65%, Ni 35%", "motion": "stretches Ni–F"}, {"frequency_cm-1": 353, "symmetry": "B1u (∥ c)", "relative_intensity": 63, "raman_active": false, "kinetic_energy": "F 66%, Ni 34%", "motion": "stretches Ni–F"}, {"frequency_cm-1": 360, "symmetry": "B1g", "relative_intensity": null, "raman_active": true, "kinetic_energy": "F 99%", "motion": "stretches Ni–F"}, {"frequency_cm-1": 367, "symmetry": "B2u (∥ b)", "relative_intensity": 36, "raman_active": false, "kinetic_energy": "F 65%, Ni 35%", "motion": "stretches Ni–F"}, {"frequency_cm-1": 372, "symmetry": "B3u (∥ a)", "relative_intensity": 100, "raman_active": false, "kinetic_energy": "F 63%, Ni 37%", "motion": "stretches Ni–F"}, {"frequency_cm-1": 414, "symmetry": "B2u (∥ b)", "relative_intensity": 27, "raman_active": false, "kinetic_energy": "F 66%, Ni 34%", "motion": "stretches Ni–F"}, {"frequency_cm-1": 435, "symmetry": "B3u (∥ a)", "relative_intensity": 2, "raman_active": false, "kinetic_energy": "F 63%, Ni 37%", "motion": "stretches Ni–F"}, {"frequency_cm-1": 436, "symmetry": "B1g", "relative_intensity": null, "raman_active": true, "kinetic_energy": "F 100%", "motion": "stretches Ni–F"}, {"frequency_cm-1": 440, "symmetry": "Ag", "relative_intensity": null, "raman_active": true, "kinetic_energy": "F 100%", "motion": "stretches Ni–F"}]}, "ground_state": {"method": "r²SCAN+U", "program": "dft", "energy_above_hull_meV_per_atom": 0, "magnetic_order": "antiferromagnetic", "kind_of_order_is_decided_in_this_method": false}, "notes_on_the_results": {"notes": ["The Born charges, as means over directions and each element's atoms, are 1.38 for Ag, 2.11 for Ni and −1.22 for F. A line's dipole needn't follow from the mean Born charges, since their principal values run from 1.15 to 1.72 for Ag.", "The remaining notes are on the crystal's structure and ground state.", "The magnetic order is undecided, since the lowest states are too close to rank with confidence."]}, "run_times": {"this_property": ["r²SCAN+U finite-difference Γ-point phonons with their ground state (14 atoms, 72 k-points, spin-polarised): 3.3 min on 16 vCPUs (AMD EPYC).", "r²SCAN+U single point with Berry-phase polarisation, 15 runs (14 atoms, 150 k-points, spin-polarised): 17 to 44 s each on 16 vCPUs (AMD EPYC), summing to 8.2 min.", "HSE06 single point (14 atoms, 24 k-points, spin-polarised): 30 s on 16 vCPUs (AMD EPYC).", "HSE06 DFPT permittivity and Born charges with their ground state (14 atoms, 24 k-points, further k-points of its own for the field's response, spin-polarised): 8.8 min on 16 vCPUs (AMD EPYC).", "Together these used 5.5 vCPU-hours."]}}